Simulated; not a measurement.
{"formula": "MgSnP", "space_group": "C2/m", "property": "Bader charges", "method": {"name": "r²SCAN+rVV10, with Bader's analysis of the density", "program": "our DFT code", "known_error": "In our tests on over 100 crystals, our DFT code's and VASP's mean charges of an element differed by 0.01 e in the median, and by about 0.3 e at most, in perchlorates, where our DFT code's match a calculation with all the electrons."}, "notes": ["A Bader charge is not an oxidation state: in a salt it's usually smaller, and in an alloy it also counts how the atoms share the space.", "Our own script averages the atoms' charges, and gives any maximum of the density on a bond between two like atoms of a non-metal or metalloid to those atoms.", "Electrons between the atoms, as in an electride, count as an atom's unless the density has a maximum there.", "The values leave out spin–orbit coupling."], "caution": "The crystal's structure or ground state is in some doubt; see the notes after the results.", "structure": {"cell": {"a": 7.697, "b": 4.456, "c": 9.462, "beta": 105.35}, "sites": [["Mg", "4i", 0.1385, 0, 0.375], ["Sn", "4i", 0.3143, 0, 0.9431], ["P", "4i", 0.2083, 0, 0.6686]], "relaxed_in": "r²SCAN+rVV10", "starting_structure": "a calculated one from the Alexandria database"}, "values": {"mean_charges_e": {"Mg": 1.62, "Sn": 0.24, "P": -1.86}, "mean_basin_volumes_Å3": {"Mg": 7.3, "Sn": 29.2, "P": 41.7}}, "ground_state": {"method": "r²SCAN+rVV10", "program": "our DFT code", "energy_above_hull_meV_per_atom": 96, "magnetic_order": "none"}, "notes_on_the_results": {"notes": ["The remaining notes are on the crystal's structure and ground state.", "The ground state's bands, in r²SCAN+rVV10, touch or overlap only slightly, and that functional can close a real gap."]}, "run_times": {"this_property": ["Our DFT code, r²SCAN+rVV10 single point with Bader charges (6 atoms, 300 k-points): 18 s on 4 vCPUs (AMD EPYC)."]}}